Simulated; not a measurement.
{"formula": "C16H18AuCl2NO2", "space_group": "P-1", "property": "relaxed structure and formation energy", "method": {"name": "r²SCAN+rVV10", "program": "dft", "known_error": "On molecular and organic crystals with hydrogen in our tests, none with a Hubbard U, it put 14 formation energies 0.1 eV per atom below their measured enthalpies, and made volumes 5% too small, on average. Its competing phases and elements may have used any of our builds. Put on one zero, their energies agreed within 0.13 meV per atom in nine of ten, but about one magnetic run in fifty ended in another state."}, "notes": ["The values with spin–orbit coupling rest on a further run, with no atom moved. All the others leave it out.", "The hull is built from a list of measured and predicted phases of these elements, in the same method. Most of those were relaxed by a learned potential and then loosely by DFT, which in a few left the potential's cell as it was.", "In our tests the cohesive energies of 22 transition metals missed by 0.4 eV per atom on average, and a compound carries its elements' errors in proportion.", "The formation energy leaves out zero-point energy, which matters with so much hydrogen.", "The cohesive energy is relative to free atoms, and not to free molecules.", "An organic compound can lie far above the hull and still keep, since its bonds change only over high barriers.", "The groups are judged by their atoms' distances, and leave out bonds to metals.", "A label such as H1 counts that element's sites, in the structure's order.", "The formation energy is relative to N₂ molecules, H₂ molecules, fcc Au, graphite, O₂ molecules and Cl₂ molecules.", "Our list of phases has no other structure of this formula, so none was compared.", "In a crystal of molecules, the gap in r²SCAN+rVV10 was typically 35 to 45% narrower than by G₀W₀ in our tests."], "structure": {"cell": {"a": 6.956, "b": 10.703, "c": 12.213, "alpha": 108.48, "beta": 100.34, "gamma": 102.85}, "sites": [["N", "2i", 0.1462, 0.3645, 0.4249], ["H", "2i", 0.0019, 0.8228, 0.7115], ["H", "2i", 0.0343, 0.1958, 0.6494], ["H", "2i", 0.0556, 0.8983, 0.0351], ["H", "2i", 0.0865, 0.9433, 0.5729], ["H", "2i", 0.183, 0.9666, 0.2874], ["H", "2i", 0.218, 0.4441, 0.7209], ["H", "2i", 0.2302, 0.8205, 0.0936], ["H", "2i", 0.2317, 0.5448, 0.1302], ["H", "2i", 0.224, 0.6875, 0.2525], ["H", "2i", 0.2922, 0.9079, -0.0017], ["H", "2i", 0.2974, 0.2416, 0.0338], ["H", "2i", 0.3111, 0.9796, 0.4318], ["H", "2i", 0.3827, 0.6479, 0.766], ["H", "2i", 0.4121, 0.923, 0.3082], ["H", "2i", 0.4183, 0.1133, 0.1913], ["H", "2i", 0.4603, 0.6485, 0.2478], ["H", "2i", 0.4889, 0.8, 0.4332], ["H", "2i", 0.479, 0.697, 0.0131], ["Au", "2i", 0.223, 0.4795, 0.3173], ["C", "2i", 0.0015, 0.8346, 0.5373], ["C", "2i", 0.0428, 0.2308, 0.3849], ["C", "2i", 0.065, 0.2427, 0.5852], ["C", "2i", 0.0758, 0.7091, 0.9079], ["C", "2i", 0.1664, 0.8424, 0.016], ["C", "2i", 0.1703, 0.3819, 0.6261], ["C", "2i", 0.2107, 0.4421, 0.5437], ["C", "2i", 0.2943, 0.6051, 0.2258], ["C", "2i", 0.3224, 0.5863, 0.5739], ["C", "2i", 0.3333, 0.995, 0.3503], ["C", "2i", 0.3554, 0.2574, 0.9607], ["C", "2i", 0.3505, 0.6301, 0.4789], ["C", "2i", 0.4059, 0.6801, 0.6925], ["C", "2i", 0.4536, 0.1407, 0.3768], ["C", "2i", 0.4625, 0.7653, 0.505], ["C", "2i", 0.484, 0.185, 0.2835], ["O", "2i", 0.0999, 0.3033, 0.1588], ["O", "2i", 0.1705, 0.6234, 0.8867], ["Cl", "2i", 0.2371, 0.3685, 0.9139], ["Cl", "2i", 0.2926, 0.0913, 0.8429]], "relaxed_in": "r²SCAN+rVV10", "before_relaxation": {"source": "a measured one from the Crystallography Open Database", "space_group": "P-1", "cell": {"a": 7.21, "b": 10.755, "c": 12.488, "alpha": 108.62, "beta": 102.58, "gamma": 101.89}, "sites": [["N", "2i", 0.1458, 0.3675, 0.4197], ["H", "2i", 0.0036, 0.8189, 0.7032], ["H", "2i", 0.0208, 0.2138, 0.6308], ["H", "2i", 0.0546, 0.8873, 0.0289], ["H", "2i", 0.0867, 0.9197, 0.5735], ["H", "2i", 0.1925, 0.9791, 0.3007], ["H", "2i", 0.2035, 0.4456, 0.7001], ["H", "2i", 0.2082, 0.8195, 0.0844], ["H", "2i", 0.2418, 0.5439, 0.1395], ["H", "2i", 0.2614, 0.6778, 0.25], ["H", "2i", 0.2691, 0.9081, 0.0092], ["H", "2i", 0.3094, 0.2562, 0.0271], ["H", "2i", 0.3146, 0.9873, 0.4275], ["H", "2i", 0.3827, 0.6577, 0.748], ["H", "2i", 0.3905, 0.9326, 0.3149], ["H", "2i", 0.4289, 0.1185, 0.2102], ["H", "2i", 0.4504, 0.6234, 0.2419], ["H", "2i", 0.4955, 0.7891, 0.439], ["H", "2i", 0.4997, 0.6912, 0.0106], ["Au", "2i", 0.2285, 0.4761, 0.3144], ["C", "2i", 0.0108, 0.8258, 0.544], ["C", "2i", 0.0388, 0.2346, 0.3795], ["C", "2i", 0.0523, 0.2535, 0.5766], ["C", "2i", 0.0754, 0.7154, 0.9043], ["C", "2i", 0.1592, 0.8439, 0.0166], ["C", "2i", 0.1611, 0.3904, 0.6177], ["C", "2i", 0.2078, 0.4464, 0.5369], ["C", "2i", 0.3054, 0.5958, 0.2249], ["C", "2i", 0.3247, 0.5891, 0.5679], ["C", "2i", 0.3257, 0.9977, 0.3537], ["C", "2i", 0.3541, 0.2662, 0.9599], ["C", "2i", 0.3568, 0.6282, 0.4743], ["C", "2i", 0.405, 0.6842, 0.6851], ["C", "2i", 0.4479, 0.1425, 0.3817], ["C", "2i", 0.4717, 0.7622, 0.5014], ["C", "2i", 0.4826, 0.1826, 0.29], ["O", "2i", 0.1056, 0.3027, 0.1568], ["O", "2i", 0.1752, 0.6382, 0.8765], ["Cl", "2i", 0.2391, 0.374, 0.907], ["Cl", "2i", 0.2948, 0.101, 0.846]]}}, "values": {"formation_energy_eV_per_atom": -0.156, "energy_above_hull_meV_per_atom": 226, "cohesive_energy_eV_per_atom": 4.71, "band_gap_eV": 2.99, "gap_is_direct": false, "least_direct_gap_eV": 3.0, "density_g_per_cm3": 2.15, "volume_Å3_per_atom": 10.12, "magnetic_order": "none", "formation_energy_with_spin_orbit_eV_per_atom": -0.157, "band_gap_with_spin_orbit_eV": 2.97, "least_direct_gap_with_spin_orbit_eV": 2.97, "covalent_groups_of_non_metals_per_formula_unit": {"C12H10N": 1, "C2H3O2": 1, "CH3": 1, "CH2Cl2": 1}, "dimensions_of_bonding": 0, "is_polar": false, "nearest_neighbours_Å": {"H–C": 1.08, "C–O": 1.23, "N–C": 1.33, "C–C": 1.38, "C–Cl": 1.77, "Au–C": 2.0}, "neighbours": {"N": "2 C at 1.33 and 1.35 Å (121° apart) and 1 Au at 2.12 Å", "H1, H2, H3, H4, H5, H6, H7, H8, H9, H10, H11, H12, H13, H14, H15, H16, H17 and H18": "1 C at 1.08 to 1.09 Å", "Au": "2 C at 2.00 and 2.04 Å, 1 O at 2.10 Å and 1 N at 2.12 Å [AuC₂ON square, angles 81 to 94°]", "C1, C3, C6, C13, C15 and C16": "1 H at 1.08 to 1.09 Å and 2 C at 1.38 to 1.40 Å (C–C–C 118 to 121°)", "C2": "1 H at 1.08 Å, 1 N at 1.33 Å and 1 C at 1.38 Å (N–C–C 122°)", "C4": "2 O at 1.23 and 1.29 Å (125° apart) and 1 C at 1.51 Å", "C5 and C10": "3 H at 1.09 Å and 1 C at 1.50 to 1.51 Å", "C7": "1 N at 1.35 Å and 2 C at 1.39 and 1.46 Å", "C8": "3 H at 1.09 Å and 1 Au at 2.04 Å", "C9 and C14": "3 C at 1.40 to 1.50 Å", "C11": "2 H at 1.09 Å (113° apart) and 2 Cl at 1.77 and 1.80 Å (Cl–C–Cl 112°)", "C12": "2 C at 1.39 and 1.41 Å (119° apart) and 1 Au at 2.00 Å", "O1": "1 C at 1.29 Å and 1 Au at 2.10 Å (C–O–Au 117°)", "O2": "1 C at 1.23 Å", "Cl1 and Cl2": "1 C at 1.77 to 1.80 Å"}, "lowest_mixture_of_other_formulas": [{"formula": "C", "share_of_atoms": 0.344}, {"formula": "CH4", "space_group": "I-43m", "share_of_atoms": 0.281, "formation_energy_eV_per_atom": -0.258, "structure_is_from": "the Materials Project"}, {"formula": "NH4Cl", "space_group": "P-43m", "share_of_atoms": 0.15, "formation_energy_eV_per_atom": -0.706, "structure_is_from": "the Materials Project"}, {"formula": "(H3O)Cl·2H2O", "space_group": "Cc", "share_of_atoms": 0.138, "formation_energy_eV_per_atom": -1.036, "structure_is_from": "the Materials Project"}, {"formula": "(H3O)Cl", "space_group": "R3m", "share_of_atoms": 0.062, "formation_energy_eV_per_atom": -0.969, "structure_is_from": "the Materials Project"}, {"formula": "Au", "share_of_atoms": 0.025}], "energy_above_that_mixture_meV_per_atom": 226}, "measured": ["Measured at 123 K: a = 7.210 Å, b = 10.755 Å, c = 12.488 Å, α = 108.62°, β = 102.58° and γ = 101.89° (Venugopal et al., Organometallics, 2011; COD 4064776). The relaxed volume is 5.3% smaller. In the measured cell, the relaxed fractional coordinates put every atom but H within 0.24 Å of its measured place, and every H within 0.36 Å. A measured place of H is often rough, above all where it was found with X-rays, which hardly see H and put it too near the atom that it is bonded to."], "notes_on_the_results": {"notes": ["DFT reaches this structure both by itself and after a learned potential has taken the relaxation's first steps. No distortion of lower symmetry was looked for, except any that an order of spins or orbitals brings, so the crystal may be unstable against one.", "Its volume ends 5% smaller than in the measured structure from which it began. The calculation leaves out thermal and zero-point expansion.", "The strongest bonds, judged by their lengths, form separate AuC₁₅O₂NH₁₆ and CH₂Cl₂ groups, and the shortest contact between those is H–O at 2.21 Å. Between atoms other than H it is O–Cl at 2.98 Å.", "No moments survive from a start with parallel spins.", "The band gap is indirect, from the zone-boundary point k = (0, 0, 0.5) to the zone-boundary point k = (−0.5, 0.5, 0.5). The least direct gap lies at the zone-boundary point k = (0, 0, 0.5). Here k is in the reciprocal axes of the conventional cell."]}, "run_times": {"relaxation_and_ground_state": ["The learned potential PET-MAD, first guess at the structure, which DFT may not use (80 atoms): 61 s on 4 vCPUs (AMD EPYC).", "r²SCAN+rVV10 single point, 3 runs (80 atoms, 12 k-points): from 11 s to 42 s (spin-polarised) on 16 vCPUs (Intel Xeon), summing to 81 s.", "r²SCAN+rVV10 relaxation, 4 runs (80 atoms): from 31 s (12 k-points, 2 steps) to 2.9 min (60 k-points, 2 steps) on 16 vCPUs (Intel Xeon), summing to 6.5 min.", "r²SCAN+rVV10 single point with band energies, 2 runs (80 atoms, 12 k-points): 74 s (bands at 84 k-points) and 82 s (bands at 45 k-points) on 16 vCPUs (Intel Xeon).", "r²SCAN+rVV10+SOC single point with band energies (80 atoms, 12 k-points, bands at 10 k-points): 70 s on 16 vCPUs (Intel Xeon).", "Together these used 3.2 vCPU-hours."]}}